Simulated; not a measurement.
{"film": "amorphous In–Ga–Zn oxide (In:Ga:Zn = 1:4:1)", "defect": "one added H", "method": "Plane-wave PAW DFT in VASP 6.6.1, with the potentials In_d, Ga_d_GW, Zn, O and H, at 450 eV, in a periodic amorphous cell of about 72 metal atoms, made self-consistent at the one k-point (¼, ¼, ¼). Each run begins with a rough one in PBEsol, which in a charged cell gives a BRMIX warning, as it starts from neutral atoms. Every run is a single point at a structure that r²SCAN relaxed in our DFT code, in a cell that a learned potential had quenched. A defect's structure is a minimum from a search about one site. It needn't be the lowest there, nor its charge the stable one. The cell has one defect for about 100 O, and a uniform background cancels any charge. Its O are matched to the perfect film's by the least movement, which also names any vacant site, and a distance from the defect is from the nearest of that site and its H. The O K edge is the absorption of X-rays by one O's 1s electron, in the dipole approximation, as the mean of three polarisations. The cell is made self-consistent, without spin, with a whole 1s electron or half of one taken from that O and from the cell, in the meta-GGA r²SCAN or LAK. With that density held, the empty levels are found at four special k-points. A line's energy is its level, plus the cost in total energy of the whole hole in the same functional, plus one constant for each method, which puts crystalline ZnO's highest peak at 537.6 eV, the median of seven published spectra, which span 1.1 eV. Lines are Gaussians, 1 eV wide at half height, and there are no vibrations or excitations of a second electron. Everything is for 528 to 548 eV. The edge is where the cross-section first reaches 0.25 Mb, the mean energy is weighted by it, and a peak is a maximum that stands out by 3% of the highest. An initial-state shift is the depth of r²SCAN's 1s level with no hole, less the mean in the perfect cell. For that, the levels of the half of the atoms that lie furthest from the defect are aligned with the perfect cell's. The O is the hydroxyl's, or at a vacancy the one within 4 Å whose level the vacancy changes most, up or down. It's compared with the O at the same site of the perfect film. A film's spectrum would be the mean over all its O. The initial-state shifts aren't corrected for the charged defect's periodic images or background. In, Ga and Zn count as bonded to O within 2.65, 2.35 and 2.5 Å, and to H within 2.45, 2.2 and 2.25, and H to O within 1.3.", "film's_making": "The film is modelled by 8 cubic, periodic and stoichiometric cells of 174 atoms, with no surface and no hydrogen of their own. A learned potential cooled each from a melt, at 10 K/ps from 1,900 to 700 K, at no pressure. r²SCAN relaxed the cells to zero pressure, though a cube keeps a shear stress of about 1 GPa, and aged them: it put a vacancy (neutral, and +2) or a proton at each O, or a hydride beside each metal atom, relaxed, undid that and relaxed again, and kept any form that was over 0.04 eV lower with no O–O or metal–metal bond. A wider search can still find lower ones. A sputtered or ALD film isn't made so, and its structure may differ.", "known_errors": "At three sites in r²SCAN with a whole hole, a 3×3×3 mesh in place of the four k-points changed the cross-section by 1% on average, and moved the edge and peaks by at most 0.1 eV, though a faint peak can come or go. No larger cell was tried, and no second code has repeated a spectrum.", "lab_check": "Six measured peaks of crystalline β-Ga₂O₃, In₂O₃ and Mg(OH)₂ were compared with our nearest ones. On the scale that we had fixed beforehand, from the highest peaks of ZnO and MgO, r²SCAN's with a whole hole were 1.0 eV off on average, or 30% of the peaks' spacing, which misses our bar of 15%. That matched different peaks of MgO, so after seeing the spectra we set the scale here on ZnO alone. On it the miss is 0.5 eV (15%) with a whole hole in either functional, which is no fresh test. Half a hole does as well on the oxides, but gives no separate first peak in the hydroxide. The heights weren't checked, and we found no measured spectrum of a film like these or of a defect.", "series": "O K edges: added H atoms in amorphous In–Ga–Zn oxide (In:Ga:Zn = 1:4:1)", "cell": {"name": "cell 2, site 75", "atoms_with_no_defect": "In12 Ga48 Zn12 O102", "side_Å": 12.82, "film's_density_g/cm³": 5.53}, "charge": "+1", "hydrogen_is": "a hydroxyl", "atoms_within_4_Å_of_the_defect_or_described_below,_by_their_numbers_in_this_cell,_xyz_in_Å": "H 174: 0.00 0.00 0.00; O 97: -0.41 0.87 0.14; O 113: -1.91 -1.48 -0.12; O 75: 0.59 -1.77 -1.54; In 9: 1.17 2.10 -0.67; In 8: -2.26 -0.09 1.41; O 115: 1.83 0.86 -2.17; Ga 27: -0.91 -2.70 -1.05; O 168: 2.54 1.49 0.93; In 6: -2.54 -0.46 -1.85; In 11: 0.62 -0.43 -3.26; O 144: 1.83 -1.90 2.09; O 167: -1.30 -1.02 3.07; O 125: -1.32 0.62 -3.20; Ga 57: 1.61 2.11 2.34; O 119: -2.05 1.77 2.38; O 133: -3.59 0.65 -0.24; O 135: 0.44 3.39 1.41; Ga 58: -1.42 3.15 1.37; Ga 56: 0.30 -1.93 3.19; O 103: 0.74 1.15 3.61; Ga 46: 2.24 -2.56 -1.87; O 163: -0.07 3.40 -1.99; O 127: 3.54 -1.47 -1.12", "O": "atom 97", "is": "a hydroxyl's O", "neighbours_(and_how_many_O_each_metal_has)": "In at 2.16 Å (6 O), In at 2.45 Å (6 O); H at 0.970 Å", "from_the_defect_Å": 0.97, "in_the_perfect_film": "Ga at 1.93 Å (5 O), In at 2.11 Å (6 O), In at 2.27 Å (6 O)", "moved_from_there_Å": 0.58, "initial-state_shift_in_r²SCAN_eV": 0.13, "of_which_the_change_from_the_perfect_film_eV": 1.07, "absorption_in_the_perfect_film": {"cross-section_in_Mb_at_every_0.5_eV_from_528_eV": {"r²SCAN, whole hole": "0.00 0.00 0.00 0.00 0.01 0.05 0.17 0.38 0.64 0.87 0.90 0.78 0.79 0.76 0.61 0.51 0.49 0.54 0.60 0.62 0.67 0.76 0.74 0.64 0.59 0.54 0.46 0.41 0.40 0.43 0.47 0.46 0.41 0.41 0.43 0.43 0.40 0.37 0.35 0.35 0.35", "r²SCAN, half a hole": "0.00 0.00 0.00 0.01 0.04 0.10 0.21 0.36 0.59 0.83 0.89 0.90 0.96 0.88 0.71 0.58 0.57 0.67 0.70 0.70 0.80 0.89 0.84 0.77 0.73 0.71 0.64 0.55 0.52 0.56 0.55 0.51 0.50 0.52 0.52 0.49 0.45 0.42 0.40 0.40 0.41", "LAK, whole hole": "0.00 0.00 0.00 0.00 0.01 0.06 0.19 0.40 0.65 0.86 0.86 0.77 0.82 0.77 0.61 0.51 0.49 0.52 0.55 0.57 0.63 0.71 0.69 0.60 0.57 0.53 0.46 0.43 0.41 0.43 0.47 0.45 0.41 0.41 0.43 0.42 0.40 0.37 0.35 0.34 0.35"}, "peaks_in_eV_(and_Mb)": {"r²SCAN, whole hole": "532.8 (0.92), 534.1 (0.80), 538.7 (0.77), 543.1 (0.47), 545.1 (0.44)", "r²SCAN, half a hole": "534.0 (0.96), 538.6 (0.89), 542.7 (0.57), 544.8 (0.53)", "LAK, whole hole": "532.7 (0.89), 534.1 (0.83), 538.6 (0.71), 543.1 (0.47), 545.0 (0.43)"}, "edge_eV": {"r²SCAN, whole hole": 531.22, "r²SCAN, half a hole": 531.14, "LAK, whole hole": 531.17}, "mean_energy_eV": {"r²SCAN, whole hole": 538.51, "r²SCAN, half a hole": 538.68, "LAK, whole hole": 538.49}}, "absorption_with_the_defect": {"cross-section_in_Mb_at_every_0.5_eV_from_528_eV": {"r²SCAN, whole hole": "0.00 0.00 0.00 0.00 0.00 0.00 0.00 0.01 0.04 0.12 0.31 0.60 0.88 1.04 1.30 1.48 1.16 0.83 0.79 0.76 0.68 0.66 0.71 0.76 0.79 0.70 0.52 0.38 0.30 0.27 0.27 0.28 0.29 0.28 0.29 0.34 0.39 0.41 0.45 0.48 0.47", "r²SCAN, half a hole": "0.00 0.00 0.00 0.00 0.00 0.00 0.00 0.01 0.05 0.14 0.27 0.45 0.63 0.70 0.69 0.83 1.02 1.03 1.00 1.03 1.03 0.98 0.96 1.02 1.06 0.96 0.78 0.56 0.44 0.42 0.39 0.37 0.34 0.32 0.33 0.36 0.39 0.43 0.52 0.57 0.52", "LAK, whole hole": "0.00 0.00 0.00 0.00 0.00 0.00 0.00 0.01 0.05 0.13 0.30 0.60 0.97 1.21 1.38 1.38 1.03 0.78 0.75 0.69 0.62 0.62 0.68 0.74 0.76 0.69 0.54 0.40 0.31 0.27 0.27 0.28 0.29 0.27 0.28 0.33 0.38 0.40 0.43 0.46 0.47"}, "peaks_in_eV_(and_Mb)": {"r²SCAN, whole hole": "535.4 (1.49), 539.9 (0.79)", "r²SCAN, half a hole": "536.2 (1.05), 537.7 (1.04), 539.9 (1.06), 547.5 (0.57)", "LAK, whole hole": "535.2 (1.43), 539.9 (0.76)"}, "edge_eV": {"r²SCAN, whole hole": 532.87, "r²SCAN, half a hole": 532.93, "LAK, whole hole": 532.88}, "mean_energy_eV": {"r²SCAN, whole hole": 538.8, "r²SCAN, half a hole": 539.45, "LAK, whole hole": 538.73}}, "change_from_the_perfect_film_eV": {"edge": {"r²SCAN, whole hole": 1.65, "r²SCAN, half a hole": 1.79, "LAK, whole hole": 1.71}, "mean energy": {"r²SCAN, whole hole": 0.29, "r²SCAN, half a hole": 0.77, "LAK, whole hole": 0.24}}, "run_times": ["r²SCAN ground state, with core levels and field gradients, in VASP, 2 runs (174 to 175 atoms): 631 to 726 s each on 16 vCPUs (AMD EPYC).", "r²SCAN single point with a core hole, and its absorption at that density, in VASP, 2 runs (174 to 175 atoms): 1,904 to 2,231 s each on 16 vCPUs (Intel Xeon).", "r²SCAN single point with half a core hole, and its absorption at that density, in VASP, 2 runs (174 to 175 atoms): 2,027 to 2,155 s each on 16 vCPUs (AMD EPYC, Intel Xeon).", "LAK single point with a core hole, and its absorption at that density, in VASP, 2 runs (174 to 175 atoms): 1,704 to 2,025 s each on 16 vCPUs (AMD EPYC).", "LAK ground state, with core levels and field gradients, in VASP, 2 runs (174 to 175 atoms): 868 to 1,434 s each on 16 vCPUs (AMD EPYC)."]}